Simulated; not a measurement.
{"formula": "Pt5InAs", "space_group": "P4/mmm", "property": "orbital make-up of the electronic states", "method": {"name": "r²SCAN, with Löwdin's projections of the states", "program": "our DFT code", "known_error": "In our tests on 61 crystals, our DFT code and VASP agreed within 0.05 eV on a centre and 1 point on a share nine times in ten, but another choice of orbitals often changes a share by 10 to 60% of itself, and typically moves a centre by 0.1 eV, or by 0.3 for an early metal's d and 0.7 for a metal's p."}, "notes": ["Our DFT code projects the states on free atoms' orbitals, made orthogonal by Löwdin's method, and our own script averages over energy, so counts and shares are approximate.", "A shell's centre is the mean energy of the middle 80% of its filled states, over all its element's atoms, and its marks are the means around their 10% and 90% points. Its count includes its share of the bonds, so a formally empty shell has one too.", "Energies are from the Fermi level, and states are counted down to −12 eV, or −17 for In 5s, In 5p, As 4s and As 4p. A shell may have gaps between its marks, so its centre is a mean and needn't be a level. Weight in a distant band can pull a mark far out, and the centre too.", "Densities of states are of both spins, and are converged to about 5%, except beside narrow peaks and in dips. Those at the Fermi level are averaged over about 0.1 eV, so beside a steep edge they take in its tail.", "The rest of the states lies in shells that aren't named, such as most elements' outer s, or in no orbital, as between the atoms. Most metals' empty p shells aren't projected on, so their neighbours' counts and shares take in part of that weight.", "These states are calculated without spin–orbit coupling, which would split In 5p and Pt 5d."], "structure": {"cell": {"a": 4.021, "c": 7.105}, "sites": [["Pt", "1a", 0, 0, 0], ["Pt", "4i", 0, 0.5, 0.2857], ["In", "1c", 0.5, 0.5, 0], ["As", "1b", 0, 0, 0.5]], "relaxed_in": "r²SCAN", "starting_structure": "a calculated one from the Materials Project"}, "values": {"filled_shells": {"Pt 5d": {"electrons_per_atom": 9.0, "centre_eV": -3.51, "lower_mark_eV": -6.0, "upper_mark_eV": -1.4}, "In 5s": {"electrons_per_atom": 1.1, "centre_eV": -7.06, "lower_mark_eV": -9.3, "upper_mark_eV": -1.3}, "In 5p": {"electrons_per_atom": 2.1, "centre_eV": -4.95, "lower_mark_eV": -7.9, "upper_mark_eV": -1.9}, "As 4s": {"electrons_per_atom": 1.6, "centre_eV": -13.17, "lower_mark_eV": -14.0, "upper_mark_eV": -5.9}, "As 4p": {"electrons_per_atom": 3.5, "centre_eV": -5.94, "lower_mark_eV": -8.0, "upper_mark_eV": -1.6}}, "states_at_the_fermi_level_per_eV_per_atom": 0.14, "mean_states_per_eV_per_atom_in_ranges_from_the_fermi_level": {"−1.5 to 0 eV": 0.56, "−0.3 to 0 eV": 0.14, "0 to 0.3 eV": 0.2, "0 to 1.5 eV": 0.39}, "shares_at_the_fermi_level_percent": {"Pt 5d": 64, "In 5p": 11, "As 4p": 9, "In 5s": 4, "As 4s": 3, "the rest": 9}, "states_at_the_fermi_level_per_eV_per_atom_of_its_element": {"Pt 5d": 0.12, "In 5s": 0.036, "In 5p": 0.1, "As 4s": 0.024, "As 4p": 0.089}}, "ground_state": {"method": "r²SCAN", "program": "our DFT code", "energy_above_hull_meV_per_atom": 0, "magnetic_order": "none"}, "notes_on_the_results": {"notes": ["Within 1.5 eV of the Fermi level the density of states, per eV and atom and averaged over about 0.1 eV, is highest (1.01) at the lower end of that range. Within 1.5 eV of the Fermi level it is lowest (0.13) at −0.05 eV."]}, "run_times": {"this_property": ["Our DFT code, r²SCAN single point with density of states (7 atoms, 405 k-points, 2,560-point k-mesh for the density of states): 20 s on 4 vCPUs (AMD EPYC)."]}}